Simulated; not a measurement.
{"material": "amorphous SiO₂/largely crystalline HfO₂ with an oxide layer of 50% P and 50% Zr", "family": "dipole layers between amorphous silica and largely crystalline hafnia", "design": {"dopant": "Zr", "codopant": "P", "share": 50}, "added_cations_1e14_per_cm2": {"P": 3.63, "Zr": 3.63}, "method": "Learned potentials made this structure. NEP89 quenched the two films, and PET-MAD relaxed them, and then, with every mass set to 25 u, melted the middle of the stack at 5000 K, held it at 3200 K for 4.5 ps, cooled it to 1400 K in 9 ps and then to 100 K, and relaxed it. r²SCAN at 500 eV (PAW, Γ point, dipole correction) then relaxed it for up to 12 steps, towards 0.12 eV/Å. Atoms tagged 0 stayed where the potentials put them, and those tagged 2 moved as one body. The undoped stacks' and crystalline oxides' values were calculated beforehand in the DFT code, with the same PAW files. A threshold shift is the vacuum step of a blank, which is the same stack with a layer of HfO₂, less this stack's. In trials with P alone, no chain of bonds joined the silica to the hafnia in 3 of 16 cells. The shift of such a cell is that of two separate faces with the oxide between them, and not of a bonded gate stack.", "check_against_measurements": "This method missed its check: for six elements, differences between mean shifts were 0.32 V off, where 0.25 was allowed and predicting no change gives 0.44. That supports a large change's direction, and not its size. The other quantities are unchecked. No measured shift was compared for P. No measured shift was compared for Zr.", "limits": "There is no silicon channel, gate metal or fixed charge, and the layer was put at the interface by hand. The potentials have no explicit long-range electrostatics. PET-MAD's energies favour large dipoles more than r²SCAN's do, so it probably exaggerates differences between layers. The slab's free faces can set its gap. The melt's height is fixed by an assumed volume for each oxide, which the added thickness mostly repeats.", "note": "This is one small glass. Its step scatters from glass to glass by 0.6 to 1.2 V, depending on the layer, so only the mean of many is a prediction. A state's shares are as the DFT code divides it among the atoms, and another division would give other shares.", "zero_of_the_shifts": "The blank only adds HfO₂ to HfO₂, which should shift nothing, yet its vacuum step lies 0.26 ± 0.05 V from that of the stack with no layer, for an unknown cause. So the zero of these shifts is unsure by about that much, and those from the blank were mostly more negative than the measured ones.", "threshold_shift_of_all_cells_V": {"mean": -0.347, "standard_error": 0.082, "cells": 127, "mean_from_the_stack_with_no_layer": -0.082}, "r2SCAN": {"vacuum_step_hafnia_less_silica_eV": -0.301, "slab_gap_eV": 4.074, "highest_filled_state_shares": {"O": 0.95, "Si": 0.0, "Hf": 0.04, "Zr": 0.0, "P": 0.0}, "lowest_empty_state_shares": {"O": 0.54, "Si": 0.15, "Hf": 0.0, "Zr": 0.29, "P": 0.01}, "threshold_shift_V": -1.16, "largest_force_left_eV_per_angstrom": 0.119, "dopants": {"P": {"effective_coordination_number": 3.88, "oxygen_bond_angstrom": 1.537, "share_of_its_oxygens_on_Si": 0.14, "share_of_its_oxygens_on_Hf": 0.21}, "Zr": {"effective_coordination_number": 4.43, "oxygen_bond_angstrom": 2.017, "share_of_its_oxygens_on_Si": 0.3, "share_of_its_oxygens_on_Hf": 0.35}}, "Si_O_Si_bridges": 44, "oxygens_on_one_Si": 8, "O_O_bonds": 0}, "structure_from_the_learned_potentials": {"cell_angstrom": [10.5, 10.5, 30.0], "elements": "O Si O O O O O O O O O O O Si Si Si O O Si Si O O O O Si Si O Si Si O Si O Si O O O O Si O Si Si O O O Si O O O O O Si O O O O O O O Si O Si O Si O O Si Si Si Si O O O Hf O O Hf Hf O O O O O O O O O O O O Hf O O O Hf O Hf O O O O O O Hf O Hf O O Hf Hf Hf O O Hf O O O Hf Hf O O O O Hf O Hf Hf O Hf O Hf O Hf O O Hf Hf O O O Hf O O O Hf Zr O O O O Zr O O O O O Zr O P O P O Zr O P O O O P O O", "tags": "01100111000100001100110111110001100100111000001010010110000111100011001111121122222111212221111211212221112211212222112211212122112221122211121211111111111111111111111111", "positions_angstrom": [[9.02, 7.674, 6.144], [7.74, 6.791, 14.182], [4.227, 5.054, 15.077], [6.569, 7.898, 8.754], [5.704, 0.952, 7.796], [3.426, 7.592, 10.729], [7.584, 5.93, 12.803], [2.084, 4.29, 9.498], [7.184, 9.766, 6.206], [5.627, 4.313, 5.578], [6.888, 3.154, 7.462], [1.345, 3.875, 11.678], [9.786, 10.264, 6.104], [10.114, 6.482, 6.482], [3.222, 9.884, 6.424], [6.782, 3.162, 5.834], [8.406, 8.148, 13.532], [3.739, 7.608, 14.356], [4.653, 4.762, 6.844], [9.652, 3.538, 6.118], [5.894, 6.062, 10.544], [7.893, 10.411, 12.356], [3.261, 10.345, 7.976], [5.856, 2.719, 9.814], [6.229, 5.498, 12.019], [2.078, 7.745, 9.863], [2.397, 1.612, 10.039], [8.74, 9.041, 12.234], [9.175, 4.836, 8.74], [6.327, 1.685, 5.344], [5.993, 0.391, 6.272], [6.802, 10.198, 10.026], [2.435, 3.151, 10.648], [0.166, 2.249, 5.977], [3.303, 5.57, 6.419], [1.788, 9.381, 9.793], [5.41, 5.811, 7.809], [2.508, 6.942, 6.836], [3.841, 3.197, 11.42], [5.384, 2.766, 11.346], [7.656, 8.934, 9.429], [2.224, 7.022, 8.429], [3.272, 8.268, 6.344], [9.987, 6.098, 8.074], [8.67, 9.215, 6.634], [1.891, 0.118, 5.803], [8.437, 8.357, 10.776], [4.352, 3.371, 7.68], [5.671, 1.311, 11.944], [10.084, 5.055, 5.672], [0.534, 0.724, 6.506], [9.907, 4.576, 10.146], [1.067, 7.062, 6.124], [5.54, 9.26, 12.186], [6.229, 3.896, 12.098], [8.748, 9.251, 8.256], [8.274, 3.358, 5.262], [9.363, 3.619, 7.702], [5.638, 2.512, 8.269], [4.373, 2.516, 15.906], [6.455, 10.454, 11.606], [4.965, 6.193, 12.814], [0.933, 5.002, 10.496], [4.597, 10.316, 5.704], [0.81, 0.624, 8.136], [6.348, 6.304, 9.009], [3.466, 3.852, 15.883], [4.796, 6.406, 14.475], [2.168, 0.381, 9.026], [7.698, 5.417, 9.004], [6.285, 6.944, 14.882], [1.061, 6.633, 10.632], [0.339, 7.613, 19.383], [4.808, 10.153, 16.196], [7.125, 8.902, 20.997], [2.012, 0.816, 24.305], [2.172, 10.144, 20.55], [0.114, 6.18, 20.777], [3.761, 7.215, 24.736], [3.761, 10.022, 24.677], [7.26, 10.024, 24.685], [7.263, 1.966, 24.735], [3.761, 4.773, 24.682], [10.28, 8.245, 16.7], [3.912, 1.067, 20.928], [0.651, 2.093, 17.377], [9.001, 4.819, 22.729], [1.92, 8.788, 19.035], [9.01, 7.541, 22.921], [9.01, 0.819, 24.307], [5.51, 10.067, 22.723], [3.781, 3.678, 21.122], [3.713, 5.997, 20.372], [5.461, 10.25, 20.627], [0.334, 8.886, 21.07], [2.011, 6.067, 24.309], [7.699, 7.948, 17.142], [9.011, 8.674, 19.283], [9.0, 10.068, 22.723], [2.27, 9.484, 12.679], [7.259, 4.775, 24.69], [5.51, 4.819, 22.728], [5.512, 0.818, 24.309], [7.425, 6.238, 20.495], [5.564, 5.101, 20.585], [5.524, 3.643, 19.245], [3.761, 1.963, 24.735], [0.262, 3.404, 23.209], [0.101, 2.385, 19.242], [1.937, 4.89, 20.606], [2.009, 4.815, 22.727], [2.006, 3.268, 19.37], [3.763, 8.653, 23.206], [2.012, 2.288, 22.918], [5.511, 7.54, 22.924], [2.009, 10.064, 22.722], [3.643, 6.142, 18.282], [8.988, 4.961, 20.684], [0.259, 10.023, 24.675], [0.262, 7.215, 24.735], [3.792, 8.998, 21.127], [0.424, 0.832, 20.502], [0.262, 8.652, 23.205], [8.926, 1.131, 19.02], [7.261, 3.409, 23.212], [9.026, 10.256, 20.543], [7.263, 7.217, 24.738], [3.762, 3.404, 23.209], [0.186, 3.632, 21.087], [7.297, 2.433, 19.29], [0.263, 1.964, 24.734], [9.01, 6.069, 24.312], [5.514, 2.291, 22.923], [7.292, 3.672, 21.072], [6.99, 7.82, 19.174], [5.512, 6.068, 24.313], [9.011, 2.292, 22.921], [0.26, 4.773, 24.68], [7.097, 1.825, 14.926], [3.847, 2.391, 19.44], [2.923, 0.606, 18.748], [2.011, 7.538, 22.919], [9.002, 3.711, 19.111], [7.261, 8.658, 23.209], [3.908, 8.27, 12.485], [7.223, 4.395, 15.152], [8.869, 6.562, 15.415], [5.597, 1.29, 18.534], [10.33, 9.501, 12.224], [3.562, 9.498, 17.571], [3.477, 4.371, 17.415], [0.594, 8.895, 14.453], [5.427, 9.099, 18.916], [5.639, 6.33, 18.803], [9.494, 6.383, 17.953], [5.766, 1.317, 16.426], [7.396, 2.716, 17.101], [8.983, 7.23, 16.812], [0.908, 0.816, 13.708], [0.93, 9.892, 13.244], [2.037, 3.429, 15.267], [0.531, 2.113, 15.501], [7.163, 0.937, 20.714], [0.382, 9.488, 15.927], [3.586, 7.604, 17.072], [1.686, 6.068, 18.878], [9.942, 0.139, 15.865], [7.757, 3.084, 15.581], [9.291, 3.01, 15.34], [1.75, 9.822, 16.433]]}, "structure_after_r2SCAN": {"cell_angstrom": [10.5, 10.5, 30.0], "elements": "O Si O O O O O O O O O O O Si Si Si O O Si Si O O O O Si Si O Si Si O Si O Si O O O O Si O Si Si O O O Si O O O O O Si O O O O O O O Si O Si O Si O O Si Si Si Si O O O Hf O O Hf Hf O O O O O O O O O O O O Hf O O O Hf O Hf O O O O O O Hf O Hf O O Hf Hf Hf O O Hf O O O Hf Hf O O O O Hf O Hf Hf O Hf O Hf O Hf O O Hf Hf O O O Hf O O O Hf Zr O O O O Zr O O O O O Zr O P O P O Zr O P O O O P O O", "tags": "01100111000100001100110111110001100100111000001010010110000111100011001111121122222111212221111211212221112211212222112211212122112221122211121211111111111111111111111111", "positions_angstrom": [[9.02, 7.674, 6.144], [7.772, 6.836, 14.192], [4.273, 5.078, 15.076], [6.569, 7.898, 8.754], [5.704, 0.952, 7.796], [3.442, 7.598, 10.732], [7.602, 5.954, 12.822], [2.086, 4.289, 9.475], [7.184, 9.766, 6.206], [5.627, 4.313, 5.578], [6.888, 3.154, 7.462], [1.36, 3.877, 11.662], [9.786, 10.264, 6.104], [10.114, 6.482, 6.482], [3.222, 9.884, 6.424], [6.782, 3.162, 5.834], [8.419, 8.195, 13.517], [3.75, 7.634, 14.348], [4.653, 4.762, 6.844], [9.652, 3.538, 6.118], [5.907, 6.073, 10.55], [7.917, 10.457, 12.327], [3.261, 10.345, 7.976], [5.867, 2.739, 9.806], [6.249, 5.526, 12.035], [2.095, 7.746, 9.869], [2.404, 1.618, 10.03], [8.765, 9.085, 12.228], [9.175, 4.836, 8.74], [6.327, 1.685, 5.344], [5.993, 0.391, 6.272], [6.8, 10.211, 10.009], [2.446, 3.158, 10.633], [0.166, 2.249, 5.977], [3.303, 5.57, 6.419], [1.798, 9.383, 9.784], [5.41, 5.811, 7.809], [2.508, 6.942, 6.836], [3.854, 3.212, 11.393], [5.4, 2.792, 11.341], [7.654, 8.941, 9.432], [2.224, 7.022, 8.429], [3.272, 8.268, 6.344], [9.987, 6.098, 8.074], [8.67, 9.215, 6.634], [1.891, 0.118, 5.803], [8.451, 8.389, 10.773], [4.352, 3.371, 7.68], [5.675, 1.329, 11.921], [10.084, 5.055, 5.672], [0.534, 0.724, 6.506], [9.919, 4.578, 10.138], [1.067, 7.062, 6.124], [5.57, 9.273, 12.179], [6.242, 3.92, 12.094], [8.748, 9.251, 8.256], [8.274, 3.358, 5.262], [9.363, 3.619, 7.702], [5.638, 2.512, 8.269], [4.418, 2.529, 15.918], [6.471, 10.474, 11.595], [4.991, 6.216, 12.83], [0.946, 5.001, 10.488], [4.597, 10.316, 5.704], [0.81, 0.624, 8.136], [6.348, 6.304, 9.009], [3.53, 3.879, 15.912], [4.823, 6.445, 14.496], [2.168, 0.381, 9.026], [7.698, 5.417, 9.004], [6.311, 7.008, 14.879], [1.079, 6.626, 10.635], [0.455, 7.57, 19.41], [4.87, 10.178, 16.189], [7.234, 8.857, 21.013], [2.124, 0.781, 24.334], [2.278, 10.092, 20.579], [0.209, 6.14, 20.792], [3.873, 7.18, 24.766], [3.873, 9.987, 24.707], [7.372, 9.989, 24.714], [7.375, 1.93, 24.765], [3.873, 4.738, 24.712], [10.342, 8.284, 16.666], [4.024, 1.032, 20.953], [0.748, 2.085, 17.386], [9.113, 4.784, 22.758], [2.052, 8.727, 19.049], [9.122, 7.506, 22.951], [9.122, 0.784, 24.337], [5.622, 10.032, 22.753], [3.889, 3.642, 21.143], [3.812, 5.963, 20.416], [5.561, 10.208, 20.665], [0.456, 8.842, 21.083], [2.124, 6.032, 24.339], [7.788, 7.919, 17.172], [9.126, 8.632, 19.302], [9.112, 10.033, 22.753], [2.303, 9.541, 12.632], [7.371, 4.74, 24.72], [5.622, 4.784, 22.758], [5.624, 0.782, 24.338], [7.548, 6.194, 20.499], [5.667, 5.066, 20.616], [5.63, 3.614, 19.276], [3.873, 1.928, 24.764], [0.374, 3.368, 23.239], [0.204, 2.346, 19.273], [2.047, 4.847, 20.634], [2.121, 4.78, 22.756], [2.112, 3.225, 19.396], [3.875, 8.618, 23.236], [2.124, 2.253, 22.947], [5.623, 7.505, 22.953], [2.121, 10.028, 22.752], [3.738, 6.157, 18.322], [9.094, 4.91, 20.721], [0.371, 9.988, 24.704], [0.374, 7.18, 24.764], [3.904, 8.958, 21.148], [0.532, 0.787, 20.518], [0.374, 8.617, 23.235], [9.032, 1.086, 19.042], [7.373, 3.373, 23.242], [9.135, 10.214, 20.564], [7.375, 7.182, 24.767], [3.874, 3.369, 23.238], [0.29, 3.586, 21.107], [7.398, 2.392, 19.32], [0.375, 1.929, 24.764], [9.122, 6.034, 24.342], [5.626, 2.256, 22.953], [7.4, 3.632, 21.098], [7.092, 7.786, 19.208], [5.624, 6.033, 24.343], [9.123, 2.257, 22.951], [0.372, 4.738, 24.71], [7.137, 1.923, 14.918], [3.951, 2.36, 19.47], [3.021, 0.564, 18.784], [2.123, 7.502, 22.949], [9.109, 3.666, 19.136], [7.373, 8.622, 23.239], [3.924, 8.297, 12.494], [7.285, 4.473, 15.246], [8.934, 6.614, 15.387], [5.695, 1.278, 18.525], [10.354, 9.548, 12.222], [3.682, 9.479, 17.594], [3.571, 4.396, 17.441], [0.671, 8.941, 14.435], [5.532, 9.078, 18.93], [5.728, 6.31, 18.855], [9.649, 6.366, 17.894], [5.836, 1.338, 16.433], [7.486, 2.719, 17.122], [9.083, 7.239, 16.807], [0.948, 0.867, 13.686], [0.97, 9.941, 13.231], [2.089, 3.486, 15.292], [0.589, 2.155, 15.524], [7.263, 0.897, 20.729], [0.473, 9.52, 15.924], [3.709, 7.589, 17.064], [1.793, 6.02, 18.916], [10.035, 0.176, 15.868], [7.819, 3.144, 15.62], [9.352, 3.065, 15.359], [1.842, 9.814, 16.44]]}, "run_times": ["melt and quench of 2 cells with the learned potential PET-MAD, 64 runs (170 atoms): 2,089 to 5,265 s each on 4 vCPUs (AMD EPYC, Intel Xeon).", "r²SCAN relaxation, 128 runs (170 atoms): 126 to 1,198 s each on 16 vCPUs (AMD EPYC, Intel Xeon).", "HSE06 single point, 4 runs (170 atoms): 763 to 935 s each on 16 vCPUs (Intel Xeon)."]}